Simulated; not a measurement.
{"material": "KTaO₃/BiGa₀.₂₅Sc₀.₇₅O₃ on SrTiO₃(001)", "family": "junctions of perovskite oxides", "design": {"substrate": "SrTiO3", "face": "001", "first": "KTaO3", "second": "BiGa0.25Sc0.75O3"}, "junction": "KTaO₃/BiGa₀.₂₅Sc₀.₇₅O₃ on SrTiO₃(001)", "structure": "perovskite", "substrate": "SrTiO₃", "face": "(001)", "method": {"program": "dft", "version": "0.2.0 for most permittivities and relaxations of superlattices", "settings": "PAW at 520 eV. Each layer is relaxed in r²SCAN as a strained bulk crystal. Its band edges are those of a dielectric-dependent hybrid, which is PBE0 with its share of exact exchange set once to the inverse of the layer's electronic permittivity in r²SCAN. r²SCAN adds the shifts from a finer k-mesh and from spin–orbit coupling. The potentials at the atoms of an r²SCAN superlattice line up the two layers, whose middles are held while the interfaces relax, and the barriers are the mean of its two interfaces'."}, "check_against_measurements": {"summary": "The barrier for holes was compared with five measured junctions (Schafranek et al., 2011; Treske et al., 2015; Baniecki et al., 2017; Kim et al., 2019; Hoffmann et al., 2026), which are too few for a verdict. Two of the five are photoemission values that their authors think 0.3 and 0.4 eV too small, and two more junctions were left out since laboratories disagree. Its mean error was 0.58 eV in a value, more than the measured values' mean size of 0.34 eV, and 0.43 eV in a change between two junctions, which beats predicting no change (0.73 eV) only through one of the five. Two barriers calculated as 1.1 eV were measured as 0.16 and 0.30 eV, and one calculated as −0.54 eV as 0.15 eV. HSE06, which hadn't been chosen beforehand, did better on the same five, with 0.37 eV in a value and 0.16 eV in a change. The barrier for electrons did worse than predicting no change, with a mean error of 1.2 eV on six junctions, whose values were derived from valence offsets and gaps, or from tunnelling fits that their authors call underestimates (Kim et al., 2017 and 2019; Cho et al., 2021). Alloys and the gaps are unchecked.", "properties": {"barrier for holes": {"bar": "missed, with too few cases, an error in a change of 0.43 eV, against a bar of 0.35 and 0.73 for predicting no change, and an error in a value of 0.58 eV, against a bar of 0.17", "least_change_taken_as_resolved": "0.75 eV"}}, "failed": {"barrier for electrons": "an error in a change of 0.83 eV, against a bar of 0.13 and 0.27 for predicting no change"}}, "warnings": "An alloy is one small ordered cell, the interfaces are undoped, and the atoms don't vibrate. Whether a layer could be grown, or would relax its strain, separate or take another structure, is untested. Each bulk layer keeps a centre of inversion, so a ferroelectric is calculated unpolarised. The superlattice's free planes can polarise. In five junctions with a titanate, barring their moves in the plane changed the r²SCAN line-up by up to 0.05 eV. Relaxed in the DFT code's r²SCAN, eleven alloys' lattice constants lay from 0.1% below to 0.8% above the interpolated ones, so an alloy's strains can be out by that much. Two B cations in equal amounts are in rock-salt order, whose gap may be far from a random alloy's. The layers share an AO plane at one interface and a BO₂ plane at the other, and the barriers are the mean of the two. Those planes leave no charge even where the cations' valences differ, so any electron gas is left out.", "definitions": "The barrier for electrons is the second layer's conduction edge less the first's, and that for holes is the first's valence edge less the second's. Of the four methods, the last is the result, and the only one that the check against measurements speaks of. The substrate only sets the lattice in the plane. Strain is positive under tension, against a lattice that in an alloy is interpolated linearly between calculated ones.", "barriers_from_the_first_layer_into_the_second_eV": {"r²SCAN": {"electrons": 1.434, "holes": -0.791}, "HSE06": {"electrons": 1.356, "holes": -1.03}, "dielectric-dependent hybrid": {"electrons": 1.227, "holes": -1.169}, "that hybrid with spin–orbit coupling": {"electrons": 0.798, "holes": -1.142}}, "calculated_alignment": "staggered (type II)", "layers": [{"material": "KTaO₃", "is_an_ordered_model_of_an_alloy": false, "strains_along_the_cell_vectors_in_the_plane_percent": [-2.11, -2.11], "principal_strains_in_the_plane_percent": [-2.11, -2.11], "strain_along_the_growth_percent": 0.8, "mean_bonds_A": {"Ta–O": 1.972}, "mean_B_O_B_angles_degrees": {"in the plane": 179.8, "across the plane": 180.0}, "electronic_permittivity_r2scan": 4.86, "share_of_exact_exchange": 0.206, "orbitals_of_the_edges_r2scan": {"valence": {"O 2p": 0.999}, "conduction": {"Ta 5d": 1.0}}, "gap_eV": {"r²SCAN": 2.68, "HSE06": 3.64, "dielectric-dependent hybrid": 3.999, "that hybrid with spin–orbit coupling": 3.854}, "structure_before_relaxing_A": {"symbols": ["O", "O", "O", "O", "O", "O", "O", "O", "O", "O", "O", "O", "Ta", "Ta", "Ta", "Ta", "K", "K", "K", "K"], "cell": [[5.524, 0.0, 0.0], [0.0, 5.524, 0.0], [0.0, 0.0, 8.082705]], "positions": [[1.2429, 1.5191, -0.202078], [4.0049, 1.2429, 0.202078], [1.5191, 4.2811, -0.202078], [4.2811, 4.0049, 0.202078], [0.276186, 0.0, 2.020676], [2.485814, 2.762, 2.020676], [1.2429, 1.5191, 4.24343], [4.0049, 1.2429, 3.839274], [1.5191, 4.2811, 4.24343], [4.2811, 4.0049, 3.839274], [-0.276186, 0.0, 6.062029], [3.038186, 2.762, 6.062029], [0.0, 0.0, 0.0], [2.762, 2.762, 0.0], [0.0, 0.0, 4.041352], [2.762, 2.762, 4.041352], [2.762, 0.0, 2.020676], [0.0, 2.762, 2.020676], [2.762, 0.0, 6.062029], [0.0, 2.762, 6.062029]]}, "structure_after_relaxing_A": {"symbols": ["O", "O", "O", "O", "O", "O", "O", "O", "O", "O", "O", "O", "Ta", "Ta", "Ta", "Ta", "K", "K", "K", "K"], "cell": [[5.524, 0.0, 0.0], [0.0, 5.524, 0.0], [0.0, 0.0, 8.043456]], "positions": [[1.378832, 1.383162, 8.042561], [4.140832, 1.378838, 0.000896], [1.383168, 4.145162, 8.042561], [4.145168, 4.140838, 0.000896], [0.00083, 0.000186, 2.010864], [2.76117, 2.762186, 2.010864], [1.378832, 1.383162, 4.022624], [4.140832, 1.378838, 4.020832], [1.383168, 4.145162, 4.022624], [4.145168, 4.140838, 4.020832], [5.52317, -0.000186, 6.032592], [2.76283, 2.761814, 6.032592], [0.0, 0.0, -0.0], [2.762, 2.762, -0.0], [0.0, 0.0, 4.021728], [2.762, 2.762, 4.021728], [2.761977, -3e-06, 2.010864], [2.3e-05, 2.761997, 2.010864], [2.762023, 3e-06, 6.032592], [-2.3e-05, 2.762003, 6.032592]]}}, {"material": "BiGa₀.₂₅Sc₀.₇₅O₃", "is_an_ordered_model_of_an_alloy": true, "strains_along_the_cell_vectors_in_the_plane_percent": [-2.13, -2.13], "principal_strains_in_the_plane_percent": [-2.13, -2.13], "strain_along_the_growth_percent": 2.04, "mean_bonds_A": {"Ga–O": 2.008, "Sc–O": 2.094}, "mean_B_O_B_angles_degrees": {"in the plane": 144.9, "across the plane": 147.7}, "electronic_permittivity_r2scan": 6.11, "share_of_exact_exchange": 0.164, "orbitals_of_the_edges_r2scan": {"valence": {"O 2p": 0.77, "Sc 3d": 0.017, "Bi 6s": 0.19, "Bi 6p": 0.013}, "conduction": {"O 2s": 0.139, "O 2p": 0.135, "Sc 4s": 0.009, "Sc 3d": 0.171, "Bi 6p": 0.54}}, "gap_eV": {"r²SCAN": 3.324, "HSE06": 3.966, "dielectric-dependent hybrid": 4.057, "that hybrid with spin–orbit coupling": 3.51}, "structure_before_relaxing_A": {"symbols": ["O", "O", "O", "O", "O", "O", "O", "O", "O", "O", "O", "O", "Ga", "Sc", "Sc", "Sc", "Bi", "Bi", "Bi", "Bi"], "cell": [[5.524, 0.0, 0.0], [0.0, 5.524, 0.0], [0.0, 0.0, 8.08559]], "positions": [[1.2429, 1.5191, -0.202135], [4.0049, 1.2429, 0.202135], [1.5191, 4.2811, -0.202135], [4.2811, 4.0049, 0.202135], [0.276206, 0.0, 2.021398], [2.485794, 2.762, 2.021398], [1.2429, 1.5191, 4.24493], [4.0049, 1.2429, 3.84066], [1.5191, 4.2811, 4.24493], [4.2811, 4.0049, 3.84066], [-0.276206, 0.0, 6.064193], [3.038206, 2.762, 6.064193], [0.0, 0.0, 0.0], [2.762, 2.762, 0.0], [0.0, 0.0, 4.042795], [2.762, 2.762, 4.042795], [2.762, 0.0, 2.021398], [0.0, 2.762, 2.021398], [2.762, 0.0, 6.064193], [0.0, 2.762, 6.064193]]}, "structure_after_relaxing_A": {"symbols": ["O", "O", "O", "O", "O", "O", "O", "O", "O", "O", "O", "O", "Ga", "Sc", "Sc", "Sc", "Bi", "Bi", "Bi", "Bi"], "cell": [[5.524, 0.0, 0.0], [0.0, 5.524, 0.0], [0.015083, -0.011882, 8.144444]], "positions": [[1.04146, 1.614356, 7.75788], [3.902614, 1.073637, 0.427309], [1.636469, 4.43848, 7.717134], [4.497622, 3.897762, 0.386564], [0.580744, 0.143884, 1.982026], [2.195424, 2.888079, 2.023633], [1.040549, 1.706657, 4.520689], [3.795024, 1.032477, 3.634312], [1.744059, 4.47964, 4.510131], [4.498533, 3.805461, 3.623754], [4.958338, -0.155766, 6.162417], [3.343659, 2.624039, 6.120811], [-0.0, -0.0, -0.0], [2.762, 2.762, -0.0], [0.007541, -0.005941, 4.072222], [2.769541, 2.756059, 4.072222], [2.830454, -0.197383, 2.014997], [-0.035428, 2.542892, 1.984485], [2.708628, 0.185501, 6.129446], [0.05051, 2.969226, 6.159959]]}}], "superlattice": {"thicknesses_A": {"BiGa₀.₂₅Sc₀.₇₅O₃": 22.4, "KTaO₃": 26.1}, "atoms_held": [1, 3, 6, 8, 11, 14, 17, 20, 23, 26, 29, 31, 34, 36, 39, 42, 45, 48, 51, 53, 56, 59, 63, 66, 70, 73, 76, 79, 82, 85, 89, 92, 95, 98, 102, 105, 108, 111, 115, 118], "structure_before_relaxing_A": {"symbols": ["O", "O", "O", "O", "O", "O", "O", "O", "O", "O", "O", "O", "O", "O", "O", "O", "O", "O", "O", "O", "O", "O", "O", "O", "O", "O", "O", "O", "O", "O", "O", "O", "O", "Ga", "Ga", "Ga", "Sc", "Sc", "Sc", "Sc", "Sc", "Sc", "Sc", "Sc", "Bi", "Bi", "Bi", "Bi", "Bi", "Bi", "Bi", "Bi", "Bi", "Bi", "Bi", "O", "O", "O", "O", "O", "O", "O", "O", "O", "O", "O", "O", "O", "O", "O", "O", "O", "O", "O", "O", "O", "O", "O", "O", "O", "O", "O", "O", "O", "O", "O", "O", "O", "O", "O", "O", "O", "O", "O", "Ta", "Ta", "Ta", "Ta", "Ta", "Ta", "Ta", "Ta", "Ta", "Ta", "Ta", "Ta", "Ta", "K", "K", "K", "K", "K", "K", "K", "K", "K", "K", "K", "K", "K"], "cell": [[5.524, 0.0, 0.0], [0.0, 5.524, 0.0], [0.041478, -0.032676, 48.538453]], "positions": [[1.067856, 1.593563, 48.151889], [1.04146, 1.614356, 7.75788], [1.056543, 1.602474, 15.902324], [3.917697, 1.061755, 8.571753], [3.93278, 1.049873, 16.716197], [1.662865, 4.417687, 48.111143], [1.636469, 4.43848, 7.717134], [1.651552, 4.426598, 15.861578], [4.512705, 3.88588, 8.531008], [4.527788, 3.873998, 16.675452], [0.580744, 0.143884, 1.982026], [0.595827, 0.132002, 10.12647], [0.61091, 0.12012, 18.270914], [2.195424, 2.888079, 2.023633], [2.210507, 2.876197, 10.168077], [2.22559, 2.864315, 18.312521], [1.040549, 1.706657, 4.520689], [1.055632, 1.694775, 12.665133], [1.070715, 1.682893, 20.809577], [3.795024, 1.032477, 3.634312], [3.810107, 1.020595, 11.778756], [3.82519, 1.008713, 19.9232], [1.744059, 4.47964, 4.510131], [1.759142, 4.467758, 12.654575], [1.774225, 4.455876, 20.799019], [4.498533, 3.805461, 3.623754], [4.513616, 3.793579, 11.768198], [4.528699, 3.781697, 19.912642], [4.958338, 5.368234, 6.162417], [4.973421, 5.356352, 14.306861], [3.343659, 2.624039, 6.120811], [3.358742, 2.612157, 14.265255], [3.373825, 2.600275, 22.409699], [0.0, 0.0, 0.0], [0.015083, 5.512118, 8.144444], [0.030166, 5.500236, 16.288888], [2.777083, 2.750118, 8.144444], [2.792166, 2.738236, 16.288888], [0.007541, 5.518059, 4.072222], [0.022624, 5.506177, 12.216666], [0.037707, 5.494295, 20.36111], [2.769541, 2.756059, 4.072222], [2.784624, 2.744177, 12.216666], [2.799707, 2.732295, 20.36111], [2.830454, 5.326617, 2.014997], [2.845537, 5.314735, 10.159441], [2.86062, 5.302853, 18.303885], [5.488572, 2.542892, 1.984485], [5.503655, 2.53101, 10.128929], [5.518738, 2.519128, 18.273373], [2.708628, 0.185501, 6.129446], [2.723711, 0.173619, 14.27389], [0.05051, 2.969226, 6.159959], [0.065593, 2.957344, 14.304403], [0.080676, 2.945462, 22.448847], [1.42031, 1.350486, 24.40719], [1.42031, 1.350486, 32.450646], [1.42031, 1.350486, 40.494102], [4.18231, 1.346163, 24.408981], [4.18231, 1.346163, 32.452437], [4.18231, 1.346163, 40.495893], [4.140832, 1.378838, 0.000896], [1.424646, 4.112486, 24.40719], [1.424646, 4.112486, 32.450646], [1.424646, 4.112486, 40.494102], [4.186646, 4.108162, 24.408981], [4.186646, 4.108162, 32.452437], [4.186646, 4.108162, 40.495893], [4.145168, 4.140838, 0.000896], [0.042308, 5.49151, 26.418949], [0.042308, 5.49151, 34.462405], [0.042308, 5.49151, 42.505861], [2.802648, 2.72951, 26.418949], [2.802648, 2.72951, 34.462405], [2.802648, 2.72951, 42.505861], [1.42031, 1.350486, 28.430709], [1.42031, 1.350486, 36.474165], [1.42031, 1.350486, 44.517621], [4.18231, 1.346163, 28.428917], [4.18231, 1.346163, 36.472373], [4.18231, 1.346163, 44.515829], [1.424646, 4.112486, 28.430709], [1.424646, 4.112486, 36.474165], [1.424646, 4.112486, 44.517621], [4.186646, 4.108162, 28.428917], [4.186646, 4.108162, 36.472373], [4.186646, 4.108162, 44.515829], [0.040648, 5.491139, 22.397221], [0.040648, 5.491139, 30.440677], [0.040648, 5.491138, 38.484133], [0.040648, 5.491138, 46.527589], [2.804308, 2.729139, 30.440677], [2.804308, 2.729139, 38.484133], [2.804308, 2.729139, 46.527589], [0.041478, 5.491324, 24.408085], [0.041478, 5.491325, 32.451541], [0.041478, 5.491325, 40.494997], [2.803478, 2.729324, 24.408085], [2.803478, 2.729324, 32.451541], [2.803478, 2.729324, 40.494997], [2.762, 2.762, -0.0], [0.041478, 5.491324, 28.429813], [0.041478, 5.491324, 36.473269], [0.041478, 5.491325, 44.516725], [2.803478, 2.729324, 28.429813], [2.803478, 2.729324, 36.473269], [2.803478, 2.729324, 44.516725], [2.803455, 5.491322, 26.418949], [2.803455, 5.491322, 34.462405], [2.803455, 5.491322, 42.505861], [0.041501, 2.729322, 26.418949], [0.041501, 2.729322, 34.462405], [0.041501, 2.729322, 42.505861], [2.803501, 5.491328, 22.397221], [2.803501, 5.491328, 30.440677], [2.803501, 5.491328, 38.484133], [2.803501, 5.491328, 46.527589], [0.041455, 2.729328, 30.440677], [0.041455, 2.729328, 38.484133], [0.041455, 2.729328, 46.527589]]}, "structure_after_relaxing_A": {"symbols": ["O", "O", "O", "O", "O", "O", "O", "O", "O", "O", "O", "O", "O", "O", "O", "O", "O", "O", "O", "O", "O", "O", "O", "O", "O", "O", "O", "O", "O", "O", "O", "O", "O", "Ga", "Ga", "Ga", "Sc", "Sc", "Sc", "Sc", "Sc", "Sc", "Sc", "Sc", "Bi", "Bi", "Bi", "Bi", "Bi", "Bi", "Bi", "Bi", "Bi", "Bi", "Bi", "O", "O", "O", "O", "O", "O", "O", "O", "O", "O", "O", "O", "O", "O", "O", "O", "O", "O", "O", "O", "O", "O", "O", "O", "O", "O", "O", "O", "O", "O", "O", "O", "O", "O", "O", "O", "O", "O", "O", "Ta", "Ta", "Ta", "Ta", "Ta", "Ta", "Ta", "Ta", "Ta", "Ta", "Ta", "Ta", "Ta", "K", "K", "K", "K", "K", "K", "K", "K", "K", "K", "K", "K", "K"], "cell": [[5.524, 0.0, 0.0], [0.0, 5.524, 0.0], [0.041478, -0.032676, 48.538453]], "positions": [[1.291215, 1.490557, 48.475555], [1.04146, 1.614356, 7.75788], [1.029638, 1.636409, 15.948164], [3.917697, 1.061755, 8.571753], [3.992853, 1.099224, 16.699661], [1.606405, 4.278237, 48.4818], [1.636469, 4.43848, 7.717134], [1.644914, 4.439489, 15.83634], [4.512705, 3.88588, 8.531008], [4.553449, 3.85924, 16.58687], [0.492807, 0.156842, 2.047612], [0.595827, 0.132002, 10.12647], [0.547324, 0.186996, 18.214362], [2.329856, 2.899472, 2.029825], [2.210507, 2.876197, 10.168077], [2.266692, 2.750259, 18.258313], [1.057206, 1.711472, 4.510117], [1.055632, 1.694775, 12.665133], [0.944359, 1.758585, 20.679455], [3.836825, 1.048769, 3.607142], [3.810107, 1.020595, 11.778756], [3.82823, 1.025494, 19.868024], [1.810853, 4.521731, 4.41935], [1.759142, 4.467758, 12.654575], [1.768747, 4.489339, 20.302688], [4.555165, 3.758033, 3.704168], [4.513616, 3.793579, 11.768198], [4.506448, 3.744904, 20.342377], [4.961621, 5.376617, 6.174955], [4.973421, 5.356352, 14.306861], [3.346653, 2.610698, 6.128263], [3.358742, 2.612157, 14.265255], [3.082584, 2.711388, 22.477685], [0.022669, -0.035584, -0.021078], [0.015083, 5.512118, 8.144444], [-0.005781, 5.488904, 16.23418], [2.777083, 2.750118, 8.144444], [2.823763, 2.754241, 16.275234], [-0.012829, 5.50766, 4.096963], [0.022624, 5.506177, 12.216666], [0.048444, 5.512559, 20.32505], [2.804737, 2.74744, 4.080209], [2.784624, 2.744177, 12.216666], [2.685917, 2.695106, 20.318573], [2.72139, 5.296397, 2.004989], [2.845537, 5.314735, 10.159441], [2.734587, 5.293003, 18.390401], [5.476693, 2.486015, 2.001545], [5.503655, 2.53101, 10.128929], [5.521129, 2.412413, 18.140322], [2.705561, 0.184797, 6.131411], [2.723711, 0.173619, 14.27389], [0.044045, 2.95735, 6.148971], [0.065593, 2.957344, 14.304403], [-0.173195, 2.960546, 22.166177], [1.429382, 1.340521, 24.362993], [1.42031, 1.350486, 32.450646], [1.425899, 1.354769, 40.491697], [4.184827, 1.300363, 24.50107], [4.18231, 1.346163, 32.452437], [4.180013, 1.354605, 40.506721], [4.025295, 1.260823, 0.371553], [1.469298, 4.106941, 24.410888], [1.424646, 4.112486, 32.450646], [1.426071, 4.108648, 40.491666], [4.243429, 4.046992, 24.558408], [4.186646, 4.108162, 32.452437], [4.179927, 4.108757, 40.50656], [4.307574, 3.989433, 0.350856], [0.105495, 5.48264, 26.461029], [0.042308, 5.49151, 34.462405], [0.061999, 5.495293, 42.506204], [2.78117, 2.68861, 26.457719], [2.802648, 2.72951, 34.462405], [2.778178, 2.733748, 42.514333], [1.435824, 1.333328, 28.477885], [1.42031, 1.350486, 36.474165], [1.429721, 1.357295, 44.573604], [4.197386, 1.335053, 28.44591], [4.18231, 1.346163, 36.472373], [4.187047, 1.363964, 44.49469], [1.433887, 4.093998, 28.466155], [1.424646, 4.112486, 36.474165], [1.42512, 4.111269, 44.57428], [4.194467, 4.097226, 28.433791], [4.186646, 4.108162, 36.472373], [4.177762, 4.118558, 44.493566], [-0.064409, 5.300728, 22.483283], [0.040373, 5.480083, 30.453112], [0.040648, 5.491138, 38.484133], [-0.057066, 5.490215, 46.541056], [2.818608, 2.72371, 30.453185], [2.804308, 2.729139, 38.484133], [2.92192, 2.726165, 46.563994], [0.027713, 5.507178, 24.459994], [0.041478, 5.491325, 32.451541], [0.043013, 5.493755, 40.548896], [2.796391, 2.739299, 24.467923], [2.803478, 2.729324, 32.451541], [2.801876, 2.731773, 40.454192], [2.702396, 2.751594, -0.076952], [0.055506, 5.479065, 28.457278], [0.041478, 5.491324, 36.473269], [0.033489, 5.501032, 44.630382], [2.812585, 2.715084, 28.462516], [2.803478, 2.729324, 36.473269], [2.807808, 2.738945, 44.444524], [2.81703, 5.475652, 26.463764], [2.803455, 5.491322, 34.462405], [2.803294, 5.497219, 42.514025], [0.051024, 2.717571, 26.466425], [0.041501, 2.729322, 34.462405], [0.040486, 2.734475, 42.514194], [2.764374, 5.547445, 22.378624], [2.810014, 5.483945, 30.45813], [2.803501, 5.491328, 38.484133], [2.798484, 5.515174, 46.54069], [0.046983, 2.722424, 30.457937], [0.041455, 2.729328, 38.484133], [0.042834, 2.755658, 46.547942]]}}, "run_times": ["r²SCAN relaxation of a strained layer in the DFT code, 4 runs (20 atoms): 23 to 71 s each on 16 vCPUs (AMD EPYC).", "r²SCAN bands and permittivity of a strained layer in the DFT code, 2 runs (20 atoms): 101 to 126 s each on 16 vCPUs (AMD EPYC, Intel Xeon).", "r²SCAN, HSE06, dielectric-dependent hybrid and spin–orbit levels of a strained layer in the DFT code, 2 runs (20 atoms): 190 to 504 s each on 16 vCPUs (Intel Xeon).", "r²SCAN relaxation of the superlattice (120 atoms): 371 s on 16 vCPUs (AMD EPYC)."]}